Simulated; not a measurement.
{"formula": "Sc3MoO6", "space_group": "R-3", "property": "surface energy and band edges", "of": {"face": "(1 1 -2 0)", "terminations": ["O, with Sc at 0.18 Å, O at 0.48 Å and ScO at 0.75 Å beneath it as cut", "O, with O at 0.89 Å beneath it as cut"]}, "method": {"name": "r²SCAN+U (U = 2.7 eV on Mo) on a slab", "program": "our DFT code"}, "notes": ["The cut isn't flat, but goes round some atoms.", "The cut breaks 14.8 Sc–O (2.11 to 2.22 Å) and 3.7 Mo–O (2.10 to 2.13 Å) bonds per nm², for the two new faces together.", "The slab's two sides differ, so its energy and stress are their means, and any pair of numbers is in the order of the terminations.", "With a U, the d or f electrons at a face may have several states, and no other was sought.", "The slab is bare and stoichiometric. A learned potential (PET-OMat) chose its cut.", "The remaining notes are on the crystal's structure and ground state.", "In r²SCAN+U, our DFT code puts Mo₂O₃, of which our lists have no measured sample, 0.2 eV per Mo below a mixture of Mo and MoO₂, with the metal at its fitted energy. VASP, whose U acts on other orbitals, puts it 0.1 eV above. So the energy of a reaction in which trivalent Mo changes its valence is unsure by a few tenths of an eV per Mo, which can bear on the energy above the hull.", "The gap in r²SCAN+U may be too narrow, but a U on Mo or W can also open a gap in a crystal that is really a metal.", "r²SCAN+U can choose the wrong magnetic order, or give one to a crystal that really has none."], "caution": "Some of these results are doubtful; see the notes after them.", "structure": {"cell": {"a": 8.915, "c": 10.51}, "sites": [["Sc", "18f", 0.0404, 0.2658, 0.2083], ["Mo", "3a", 0, 0, 0], ["Mo", "3b", 0, 0, 0.5], ["O", "18f", 0.0213, 0.218, 0.4005], ["O", "18f", 0.0273, 0.1875, 0.8674]], "relaxed_in": "r²SCAN+U (U = 2.7 eV on Mo)", "starting_structure": "a calculated one from the Alexandria database", "slab": {"atoms": 200, "thickness_A": 22.3, "surface_cell": {"a": 8.69, "b": 12.45, "gamma": 92.1}}}, "values": {"mean_surface_energy_J_per_m2": null, "ionisation_energy_eV": null, "electron_affinity_eV": null}, "ground_state": {"method": "r²SCAN+U", "program": "our DFT code", "energy_above_hull_meV_per_atom": 18, "magnetic_order": "antiferromagnetic"}, "notes_on_the_results": {"notes": ["As cut, the slab has an electric field inside, from a polar cut or from charge that passes between its sides, and it wasn't relaxed. Another termination of this face needn't have one. Such a field tilts a slab's levels, and makes its energy depend on its thickness. So its figures are unreliable, and none is given as a value."], "on_the_method": {"known_error": "None applies, since it gives no value."}}, "run_times": {"this_property": ["The learned potential PET-OMat, first guess at the structure, which DFT may not use (40 atoms): 12 s on 4 vCPUs (AMD EPYC).", "The learned potential PET-OMat, screening and relaxations of candidate slabs, 5 runs: from 11 s (at most 96 atoms) to 11 min (at most 200 atoms, 9 faces) on 16 vCPUs, summing to 17 min.", "Our DFT code, r²SCAN+U relaxation in a fixed cell, 4 runs (4 k-points, spin-polarised, cell with vacuum): from 2.8 min (80 atoms, 7 steps) to 7.6 min (160 atoms, 6 steps) on 16 vCPUs (AMD EPYC), summing to 23 min.", "Our DFT code, r²SCAN+U relaxation in a fixed cell, 2 runs (spin-polarised, cell with vacuum): 6.9 min (240 atoms, 4 k-points, 5 steps) and 10 min (200 atoms, 6 k-points, 7 steps) on 32 vCPUs (AMD EPYC).", "Our DFT code, r²SCAN+U single point, 3 runs (spin-polarised): from 6 s (40 atoms, 96 k-points) to 14 s (120 atoms, 9 k-points, cell with vacuum) on one H100 GPU, summing to 28 s.", "Our DFT code, r²SCAN+U single point, 12 runs (spin-polarised): from 48 s (40 atoms, 36 k-points) to 20 min (200 atoms, 6 k-points, cell with vacuum) on 16 vCPUs, summing to 62 min.", "Our DFT code, r²SCAN+U single point, 7 runs (spin-polarised): from 6.4 min (40 atoms, 525 k-points) to 79 min (200 atoms, 35 k-points, cell with vacuum) on 32 vCPUs, summing to 3.0 h.", "Our DFT code, r²SCAN+U single point with band energies, 2 runs (spin-polarised, cell with vacuum): 14 min (240 atoms, 4 k-points, bands at 14 k-points) and 19 min (200 atoms, 12 k-points, bands at 17 k-points) on 32 vCPUs (AMD EPYC).", "Our DFT code, r²SCAN+U single point with band energies (40 atoms, 16 k-points, bands at 1 k-point, spin-polarised): 21 s on 4 vCPUs (AMD EPYC 9R45).", "Our DFT code, r²SCAN+U single point with band energies (120 atoms, 9 k-points, bands at 20 k-points, spin-polarised, cell with vacuum): 12 min on 16 vCPUs (AMD EPYC).", "Our DFT code, HSE06 single point with band energies (40 atoms, 16 k-points, bands at 1 k-point, spin-polarised): 79 s on 32 vCPUs (AMD EPYC).", "Our DFT code, PBEsol+U single point (40 atoms, 9 k-points, spin-polarised): 14 s on 4 vCPUs (AMD EPYC 9R45).", "Our DFT code, HSE06 single point (40 atoms, 16 k-points, spin-polarised): 2.6 min on 16 vCPUs (AMD EPYC).", "Our DFT code, HSE06 single point, 3 runs (spin-polarised, cell with vacuum): from 67 min (160 atoms, 1 k-point) to 2.7 h (120 atoms, 4 k-points) on 32 vCPUs, summing to 5.6 h.", "Together these used 333 vCPU-hours and 28 s of an H100.", "These runs were for 6 cuts of its faces together."]}}